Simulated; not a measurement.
{"formula": "IrGa", "space_group": "Pm-3m", "property": "Seebeck coefficient against doping and temperature", "of": {"carriers": "electrons"}, "method": {"name": "Boltzmann equation at a constant relaxation time, on r²SCAN's bands with spin–orbit coupling", "program": "The DFT code and BoltzTraP2 26.3.1", "known_error": "In our tests on six undoped semimetals at 300 K, it had the wrong sign in four, and missed the measured coefficients by 9 to 177 μV/K. In later tests with the DFT code on ScAs and WSi₂, whose bands overlap by over 1 eV, it had the right signs, and missed their small coefficients by up to 7 μV/K. Our only test on a doped crystal whose bands overlap by over 0.1 eV in r²SCAN was Cu₃SbSe₄, which is really a semiconductor, and there it missed measured coefficients by up to 340 μV/K."}, "notes": ["Each mass is that of one parabolic band with as many electrons and the same conductivity or Seebeck coefficient. Those are of the electrons alone, and count the undoped crystal's own among them.", "While one sign of carrier conducts, the coefficient depends on how the relaxation time changes with energy, and not on its length. The second set of values has scattering in proportion to the density of states, which in doped crystals missed measurements by more, nearly always falling short, and sometimes had the wrong sign. Among undoped semimetals it had the measured sign in CoSi, NbP, NbAs, TaAs and ScAs, but on r²SCAN's bands not in Fe₂VAl.", "Doping only moves the Fermi level in the static crystal's bands, which is crude at 10²¹ per cm³. Phonon drag and polarons are left out, and whether the crystal can be so doped or so heated isn't calculated.", "The remaining notes are on the crystal's structure and ground state.", "A real form can lie above another if it is made at high pressure or temperature. DFT can also misrank two forms, as r²SCAN puts rutile above anatase, and hcp Co above bcc."], "caution": "Some of these results are doubtful; see the notes after them.", "structure": {"cell": {"a": 3.026}, "sites": [["Ir", "1a", 0, 0, 0], ["Ga", "1b", 0.5, 0.5, 0.5]], "relaxed_in": "r²SCAN", "starting_structure": "a measured one from the Crystallography Open Database"}, "values": {"net_doping_per_cm3": [1e+18, 1e+19, 1e+20, 1e+21], "seebeck_coefficient_microvolt_per_K": {"300 K": [0, 0, 0, -2], "600 K": [-3, -3, -3, -6], "900 K": [-7, -7, -8, -10]}, "seebeck_coefficient_with_scattering_by_density_of_states_microvolt_per_K": {"300 K": [14, 14, 15, 21], "600 K": [32, 32, 32, 39], "900 K": [47, 47, 47, 51]}, "conductivity_over_relaxation_time_1e18_per_ohm_m_s": {"300 K": [470, 470, 470, 470], "600 K": [470, 470, 470, 470], "900 K": [470, 470, 470, 480]}, "undoped_seebeck_coefficient_microvolt_per_K": {"300 K": 0, "600 K": -3, "900 K": -7}, "undoped_seebeck_coefficient_with_scattering_by_density_of_states_microvolt_per_K": {"300 K": 14, "600 K": 32, "900 K": 47}, "undoped_conductivity_over_relaxation_time_1e18_per_ohm_m_s": {"300 K": 470, "600 K": 470, "900 K": 470}, "undoped_carriers_of_each_sign_per_cm3": {"300 K": 2.1e+21, "600 K": 2.2e+21, "900 K": 2.4e+21}, "fermi_level_above_the_conduction_band_bottom_eV": {"300 K": [0.26, 0.26, 0.27, 0.31], "600 K": [0.25, 0.25, 0.26, 0.3], "900 K": [0.23, 0.23, 0.23, 0.27]}, "conductivity_mass_in_electron_masses": {"300 K": [0.83, 0.82, 0.82, 0.77], "600 K": [0.8, 0.8, 0.8, 0.78], "900 K": [0.82, 0.82, 0.82, 0.82]}, "seebeck_mass_in_electron_masses": {"300 K": [2.9, 2.9, 3.0, 3.3], "600 K": [3.2, 3.2, 3.2, 3.6], "900 K": [3.7, 3.7, 3.7, 4.0]}, "highest_power_factor_over_relaxation_time_1e10_W_per_m_K2_s": {"300 K": 0.18, "600 K": 1.5, "900 K": 5.0}, "doping_at_that_power_factor_per_cm3": {"300 K": 1e+21, "600 K": 1e+21, "900 K": 1e+21}, "seebeck_coefficient_at_that_power_factor_microvolt_per_K": {"300 K": -2, "600 K": -6, "900 K": -10}, "overlap_of_these_bands_eV": 0.79}, "ground_state": {"method": "r²SCAN", "program": "dft", "energy_above_hull_meV_per_atom": 11, "magnetic_order": "none"}, "notes_on_the_results": {"notes": ["The undoped crystal's own electrons and holes change the coefficient by 10 μV/K or more up to 10²¹ per cm³ at 300 K, up to 10²¹ at 600 K and up to 10²¹ at 900 K, and the second set's often at heavier doping and lower temperature too. Those values hang on the overlap, and on giving electrons and holes the same relaxation time.", "The bands have an overlap of 0.79 eV, against an overlap of 0.96 eV without spin–orbit coupling. A narrow gap or an overlap can change much with the method, and these results with it.", "Within 0.3 eV of their bottom, the conduction bands have minima at M (3 valleys) and at a point near k = (0.4, 0.4, 0.39) (8 valleys, 0.24 eV higher). Here k is in the reciprocal axes of the conventional cell. Valleys with a barrier of under 15 meV between them count as one.", "BoltzTraP2 interpolated the bands from 790 k-points that symmetry leaves distinct, and misses further points in and around the overlap by about 6 meV.", "If the real crystal has a gap, even HSE06 may leave it too narrow or closed, since the structure was relaxed without one, which can move the bonds that set it.", "The undoped values hang on the overlap, and the coefficient above all on the assumption that electrons and holes have the same relaxation time. At 600 and 900 K the two sets disagree even in its sign, so the bands alone don't settle it.", "The highest power factor is sought among the dopings of 10¹⁷ to 10²¹ per cm³ that give the coefficient the carriers' own sign, and leave the Fermi level within 0.5 eV of the overlap. At 300, 600 and 900 K it is still rising at one of those limits. At 300, 600 and 900 K its coefficient is under 100 μV/K in size, so the carriers' own conduction of heat would leave a poor thermoelectric.", "The remaining notes are on the crystal's structure and ground state.", "The crystal lies 11 meV per atom above another structure of this formula, one built by analogy with a form of ZrIr, in space group C2/m."]}, "run_times": {"this_property": ["r²SCAN+SOC single point with band energies, 4 runs (2 atoms, 2,048 k-points): from 7 s (bands at 60 k-points) to 11 s (bands at 246 k-points) on 4 vCPUs (AMD EPYC), summing to 37 s.", "BoltzTraP2, band interpolation and Boltzmann transport (2 atoms, 5 bands, 790 irreducible k-points): 68 s on 4 vCPUs (AMD EPYC).", "BoltzTraP2, band interpolation and search for valleys (2 atoms, 5 bands, 790 irreducible k-points): 58 s on 4 vCPUs (AMD EPYC).", "Together these used 11 vCPU-minutes."]}}